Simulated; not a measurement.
{"what": "Modifying a surface, as before an etch: added HCl, on Si₀.₅Ge₀.₅(100)-(2×1), with one H on each dimer atom", "coverage": "2 HCl molecules in the cell, which is 1.6 per nm², or 1/4 for each (1×1) cell of the unreconstructed face", "series": "The coverage changes, through 1, 2, 3, 4 and 6 in the cell.", "method": "Plane-wave PAW DFT in our DFT code, with a smooth cutoff centred on 570 eV, a Γ-centred 3×3 mesh, a dipole correction, and Gaussian smearing of 0.02 eV, extrapolated to zero. Slabs and gases were relaxed in r²SCAN+rVV10. RPBE, rev-vdW-DF2 and HSE06 are single points on the r²SCAN+rVV10 structures and lattice, and of those only rev-vdW-DF2 has dispersion. The cell keeps the untreated lattice, so a modified layer can be strained. Energies have no zero-point, thermal or spin–orbit terms, and none is a barrier. Each slab's energy had a search for lower electronic states, spin-polarised ones included (a lighter one in HSE06). Each gas is the lowest of a few shapes, in each functional's own lowest spin, which needn't be the measured ground state.", "starting_surface": "Ge₂₈H₂₄Si₂₈, over 122.5 Å². The slab was cut from the bulk crystal, with 7 atomic layers and an H-capped back. The lowest 2 layers and their H are held. The alloy is one random arrangement, with each layer half Ge and every dimer Si–Ge, whereas Ge gathers at a real face.", "search": "Basin hopping with short anneals, on the learned potentials PET-MAD-XS and PET-MAD-S (1.6), which have no spin, tried 4,022 structures, with the added atoms on the surface, in its bonds and beneath it. From the lowest, 200 more were tried on another learned potential. The lowest structures at a neighbouring coverage (after a further search) and with other added elements were also tried here, first on a learned potential. The surface's own atoms could move, but none was added or lost. A structure didn't count if a molecule had come off (but for a hydride that hydrogen bonds hold), if two like added atoms had bonded, if one lay among the held atoms, or if it stood over 6 Å above the starting top. In a rebuilt layer Si and Ge could change places, so its mean, and its step from a plain overlayer, can include that gain. DFT calculated 20 of them and relaxed 20, with PET-MAD-S choosing the optimiser's steps. The lowest in this cell needn't be the real surface's form, nor one that it can reach.", "known_errors": "This kind's check against measurements passed for structures, and missed for energies and levels. In r²SCAN+rVV10, 25 bond lengths of adatoms on metals, Si and Ge were off by a mean 1.3% (0.03 Å), and the commonest site was right in all 30 layers, though for I on Ni(100) the lowest structure was a rebuilt one, and not the measured overlayer. It overbound H, O, Cl and I on metals by a mean 12% of the bond to the free atom (0.41 eV in 14 cases, against a mark of 8%), and by 28% in the four with a halogen. On those 14, rev-vdW-DF2 erred by 12% and RPBE by 5%. They take the lowest calculated coverage, which can be below the measured one. In r²SCAN+rVV10, eight changes of a work function, ionisation energy or electron affinity were off by a mean 38% (0.51 eV, against a mark of 25%), and 11 of 12 measured signs were right. The largest error was 87% (2.6 eV), for O on diamond, where the search found a rebuilt layer that the real surface needn't have. No binding energy was checked on a semiconductor. Against nine measured enthalpies of reactions among main-group gases, the bare electronic energies were off by a mean 2% (0.16 eV) in r²SCAN+rVV10, 8% in RPBE, 5% in rev-vdW-DF2 and 2% in HSE06. Against four of tungsten's fluorides, which also lack spin–orbit coupling, r²SCAN+rVV10 overbound by a mean 7% (0.9 eV). Removal energies haven't been checked against measurements, and aren't etch rates. They can jump by several eV between coverages, with how well the hole heals. Of about 1,600 whose remaining atoms another calculation also reached, a fifth were over 10% lower with the rest in its lowest known form. RPBE's removal energies can be far below the others'. In one test each on Si, TiN and HfO₂, relaxing the slabs in RPBE at its own volume raised them by 1, 5 and 19% (up to 0.65 eV), which closed under a fifth of that difference. A second search, twice as hard and from another seed, ended over 0.05 eV a cell above or below the first in 3 of 78 plain overlayers, and in 33 of 76 rebuilt layers. Those 33 differed by a median 3% of the mean reaction energy (0.04 eV), and four by over 10%. On the same structures and one k-point, VASP differed from our DFT code by a mean 0.7% in both 173 reaction energies (0.01 eV) and 100 removal energies (0.03 eV). Lower structures can still have been missed. A rebuilt layer's shift of levels depends on the structure that its search ended in, which all the methods share. In 76 such layers a second search moved it by a mean 22% (0.24 eV) in r²SCAN+rVV10, and by up to 2 eV, with a change of sign. It moved 78 plain overlayers' shifts by a mean 4%, and seven of those by 0.05 to 0.5 eV.", "lowest_structure_in_r²SCAN+rVV10": "Back bonds broken in the cell: 2. Added atoms that lie beneath a neighbour: 0. Still whole: 0 of the 2 HCl.", "reaction_energies_eV (negative is downhill)": [{"reaction": "HCl(g) → HCl(surface, split or whole)", "mean_from_the_starting_surface": {"r²SCAN+rVV10": -0.97, "RPBE": -0.44, "rev-vdW-DF2": -0.9, "HSE06": -0.68}, "methods_on_its_sign": "they agree", "mean_from_1_to_2_in_the_cell": {"r²SCAN+rVV10": -0.96, "RPBE": -0.39, "rev-vdW-DF2": -0.87, "HSE06": -0.66}}], "taking_off_an_atom": {"about": "The energy to take one atom of the surface into the gas, alone or with ligands from within 5 Å. PET-MAD-S ranked up to 12 unlike atoms that have enough within that reach, mostly with only their own and the nearest others, and DFT relaxed what the easiest of those left behind. That had no further search, so each value is an upper bound on its reaction's energy in this cell. A lone atom was taken from a modified site. Bonds and moves are net changes, since a like atom can drop into the hole. Only these products were tried.", "from_this_surface": [{"leaves_as": "SiH₂(g)", "its_unpaired_electrons_in_r²SCAN+rVV10": 0, "energy_eV": {"r²SCAN+rVV10": 4.6, "RPBE": 3.38, "rev-vdW-DF2": 3.97, "HSE06": 4.3}, "methods_on_the_sign": "they agree", "bonds_cut": {"Si–Si": 1, "Ge–Si": 1}, "its_ligands": "It had 2 of its 2 ligands already.", "atoms_tried": 11, "largest_move_of_the_rest_Å": 0.51}], "from_the_starting_surface": [{"leaves_as": "SiH(g)", "its_unpaired_electrons_in_r²SCAN+rVV10": 1, "energy_eV": {"r²SCAN+rVV10": 6.18, "RPBE": 5.19, "rev-vdW-DF2": 5.57, "HSE06": 5.98}, "methods_on_the_sign": "they agree", "bonds_cut": {"Ge–Si": 2, "Si–Si": 1, "Si–H": 1, "Ge–H": 1}, "net_bonds_gained_by_the_rest": {"Si–H": 1}, "its_ligands": "It had 1 of its 1 ligand, but by the net change it left 1 of those behind, and took 1 from other atoms.", "atoms_tried": 10, "largest_move_of_the_rest_Å": 1.93}, {"leaves_as": "GeH(g)", "its_unpaired_electrons_in_r²SCAN+rVV10": 1, "energy_eV": {"r²SCAN+rVV10": 5.93, "RPBE": 4.78, "rev-vdW-DF2": 5.34, "HSE06": 5.79}, "methods_on_the_sign": "they agree", "bonds_cut": {"Ge–Ge": 2, "Ge–Si": 1}, "its_ligands": "It had 1 of its 1 ligand already.", "atoms_tried": 10, "largest_move_of_the_rest_Å": 1.14, "with_the_rest_in_its_lowest_known_form": {"about": "Another calculation reached a lower structure of the remaining atoms, from another starting surface on the same held atoms. Getting there from this one may take several hops, which weren't calculated.", "energy_eV": {"r²SCAN+rVV10": 5.74, "RPBE": 4.57, "rev-vdW-DF2": 5.11, "HSE06": 5.59}}}]}, "the_modified_layer": {"about": "All in r²SCAN+rVV10, as means over each group. For the surface's own atoms, two numbers are the values before and after the modification. Bonds are judged by distance. A back bond joins two of the starting surface's atoms, other than H and terminal groups, and counts as broken once it's 25% longer or another atom has gone into it. ICOHP (more negative for a stronger covalent bond, and not a bond energy) and the bond order ICOBI come from our DFT code's own, still provisional projection, and compare only between bonds of the same elements. Bader's charges are left out where their basins are in doubt. Löwdin's depend on the projection, and show only trends. The starting surface already has atoms like the added ones, so which count as added, here and in the structure, goes only by matching their places, and differs from the net change. That also counts any contact that has only slipped across our limit for a bond, with hardly a move.", "added_atoms": [{"atoms": "2 Cl, bonded to 1 Si", "height_over_those_Å": 1.99, "Bader_charge_e": -0.78, "Löwdin_charge_e": -0.23, "Cl–Si": {"length_Å": 2.079, "ICOHP_eV": -6.98, "ICOBI": 0.88}}, {"atoms": "2 H, bonded to 1 Si", "height_over_those_Å": 0.57, "Bader_charge_e": -0.67, "Löwdin_charge_e": -0.07, "H–Si": {"length_Å": 1.493, "ICOHP_eV": -6.01, "ICOBI": 0.94}}], "net_change_in_the_count_of_H_atoms, by_their_bonds_to_atoms_other_than_H": {"H on Ge": 2}, "lowest_and_highest_added_atom_over_the_starting_top_Å": [-0.87, 0.48], "mean_distance_to_the_nearest_like_added_atom_Å": {"H": 4.03, "Cl": 5.17}, "the_surface's_atoms": [{"atoms": "2 Si, bonded to 1 Cl of the added atoms", "rise_Å": -0.03, "Bader_charge_e": [0.91, 0.89], "change_of_Löwdin_charge_e": 0.21, "back_bonds_an_atom": {"before": 3.0, "kept": 3.0}, "kept_back_bonds": {"to": "Ge, Si", "length_Å": [2.404, 2.409], "ICOHP_eV": [-5.31, -5.29], "ICOBI": [0.922, 0.881]}}, {"atoms": "2 Si, bonded to 1 H of the added atoms", "rise_Å": 0.11, "Bader_charge_e": [0.81, 1.44], "change_of_Löwdin_charge_e": 0.1, "back_bonds_an_atom": {"before": 3.0, "kept": 2.0, "broken": 1.0}, "kept_back_bonds": {"to": "Ge, Si", "length_Å": [2.363, 2.357], "ICOHP_eV": [-5.53, -5.53], "ICOBI": [0.937, 0.945]}}], "broken_back_bonds_in_the_cell": 2}, "levels_eV": {"about": "The edges are the highest filled and lowest empty levels on the mesh, from the vacuum over the top face. The whole slab's are often states of its untreated back. They are a thin slab's, which may be surface states, and aren't the bulk's ionisation energy or electron affinity.", "edges": {"r²SCAN+rVV10": {"before": {"whole_slab": [-5.04, -3.58]}, "after": {"whole_slab": [-5.39, -3.91]}}, "HSE06": {"before": {"whole_slab": [-5.24, -3.4]}, "after": {"whole_slab": [-5.63, -3.75]}}}, "rise_of_the_vacuum_level_over_the_held_atoms'_potential": {"r²SCAN+rVV10": 0.36, "RPBE": 0.33, "rev-vdW-DF2": 0.34, "HSE06": 0.39}}, "other_structures": {"others_that_r²SCAN+rVV10_relaxed_to_within_0.01_to_0.2_eV_a_cell": 7, "some_with_other_sites_or_bonds (which needn't be the next lowest)": [{"r²SCAN+rVV10_energy_above_this_one_eV_a_cell": 0.02, "added_atoms": "2 Cl bonded to 1 Si; 1 H bonded to 1 Ge; 1 H bonded to 1 Si. Broken bonds of the surface's own: 2."}]}, "structure": {"about": "Relaxed in r²SCAN+rVV10, in Cartesian Å, and without its 56 deepest atoms.", "cell": [[11.067, 0.0, 0.0], [0.0, 11.067, 0.0], [0.0, 0.0, 30.0]], "added": ["Cl 10.89 5.60 13.09", "Cl 5.72 5.55 13.07", "H 6.60 9.95 11.81", "H 9.96 1.11 11.73"], "others": ["H 8.17 3.00 12.59", "H 8.39 8.12 12.55", "H 3.29 2.04 12.41", "H 2.18 9.02 12.37", "H 4.91 0.51 12.35", "H 0.59 10.59 12.32", "H 3.85 7.26 11.91", "H 1.65 3.81 11.89", "Ge 2.63 2.80 11.27", "Ge 2.89 8.25 11.25", "Si 5.62 10.92 11.22", "Si 10.94 0.14 11.17", "Ge 7.80 3.30 11.13", "Si 10.51 6.07 11.10", "Ge 8.78 7.80 11.10", "Si 6.09 5.05 11.08", "Ge 4.19 4.11 9.95", "Ge 1.33 6.95 9.92", "Ge 6.88 1.40 9.91", "Si 9.73 9.65 9.90", "Si 4.17 9.69 9.85", "Ge 9.64 4.23 9.83", "Si 1.37 1.37 9.83", "Si 6.99 6.85 9.83"]}, "beyond_DFT": {"method": "The RPA is exact exchange and the random-phase approximation's correlation on PBEsol's orbitals, in our DFT code, as single points without spin on the r²SCAN+rVV10 structures, and rSE adds renormalised single excitations. The slabs have one shifted k-point, or 2×2 where that needed a large correction, and 10 Å or more of vacuum, and the response a cutoff of 200 eV, with our DFT code's own corrections for the mesh and that cutoff. A 2×2 mesh moved three such energies by at most 2%, and six with large corrections by 1 to 22% (about 0.02 eV at most). 400 eV moved three on Si(100) by about 1%. These values haven't been checked against measurements.", "k_mesh": "1×1", "reaction": "HCl(g) → HCl(surface, split or whole)", "mean_from_the_starting_surface_eV": {"RPA": -0.82, "RPA+rSE": -1.01}}, "run_times": ["r²SCAN+rVV10 relaxation of the starting surface in our DFT code, with other functionals' single points (80 atoms): 508 s on 16 vCPUs (AMD EPYC).", "r²SCAN+rVV10 relaxations of a gas in our DFT code, with other functionals' single points, 4 runs (2 to 3 atoms): 274 to 682 s each on 8 vCPUs (AMD EPYC).", "relaxations with the treatment undone, on the learned potential PET-MAD-S (1.6): 20 s on 16 vCPUs (Intel Xeon 6975P-C).", "r²SCAN+rVV10 relaxations of the surfaces that products leave behind, in our DFT code, with other functionals' single points, 3 runs (78 to 81 atoms): 1,415 to 5,459 s each on 16 vCPUs (AMD EPYC).", "HSE06 single points in our DFT code, from r²SCAN+rVV10's states, 2 runs (80 to 84 atoms): 63 to 94 s each on one H200.", "HSE06 single points in our DFT code, from r²SCAN+rVV10's states (78 atoms): 52 s on one H100.", "basin hopping on the learned potentials PET-MAD-XS and PET-MAD-S (1.6), 3 runs (84 atoms): 657 to 937 s each on 16 vCPUs (AMD EPYC, Intel Xeon).", "random changes to structures, with no calculation: 5 s on 4 vCPUs (AMD EPYC).", "relaxations with a learned potential, and not DFT, 3 runs (84 atoms): 1 to 18 s each on one shared H100.", "r²SCAN+rVV10 relaxations of a coverage's candidates in our DFT code, with other functionals' single points (84 atoms): 2,446 s on 16 vCPUs (AMD EPYC).", "a look for atoms to remove, on the learned potential PET-MAD-S (1.6): 80 s on 16 vCPUs (Intel Xeon).", "the RPA on PBEsol's orbitals, in our DFT code, 2 runs (2 to 84 atoms): 12 to 53 s each on one H100.", "the RPA on PBEsol's orbitals, in our DFT code (80 atoms): 56 s on one H200."]}